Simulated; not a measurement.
{"formula": "NaAuThTe3", "space_group": "Cmcm", "property": "Mössbauer parameters", "of": {"nucleus": "197Au"}, "method": {"name": "r²SCAN+rVV10", "program": "dft", "known_error": "Those of linear gold(I) were 11 to 38% too small, and those of square-planar gold(III) up to 1.9 mm/s off, most of all where the measured one is near zero."}, "notes": ["Spin–orbit coupling is left out, which can move the gradients at and beside Au, Th and Te. In our tests it moved some heavy elements' by next to nothing, and Bi's in Bi₂Se₃ by over half.", "The remaining notes are on the crystal's structure and ground state.", "Without spin–orbit coupling, a narrow gap in r²SCAN+rVV10 of a compound of Sb, Te, Hg or Tl can be too wide as well as too narrow.", "With spin–orbit coupling a gap in r²SCAN+rVV10 is usually too narrow, so it needn't be nearer the real one than the gap without."], "structure": {"cell": {"a": 4.361, "b": 14.803, "c": 11.414}, "sites": [["Na", "4c", 0, 0.2296, 0.25], ["Au", "4c", 0, 0.5262, 0.25], ["Th", "4a", 0, 0, 0], ["Te", "4c", 0, 0.9068, 0.25], ["Te", "8f", 0, 0.3556, 0.5631]], "relaxed_in": "r²SCAN+rVV10", "starting_structure": "a calculated one from the Open Quantum Materials Database"}, "values": {"sites": {"Au": {"isomer_shift_mm_per_s": null, "quadrupole_splitting_mm_per_s": -0.51, "Vzz_1e21_V_per_m2": -4.64, "asymmetry": 0.45, "Vzz_axis": "along c"}}}, "ground_state": {"method": "r²SCAN+rVV10", "program": "dft", "energy_above_hull_meV_per_atom": 15, "magnetic_order": "none"}, "notes_on_the_results": {"notes": ["The parameters are for atoms at rest. Velocities are for the γ ray of 77.3 keV. The splitting has the sign of eQVzz, for the ground level's tabulated quadrupole moment Q of +547 mb (Stone, IAEA, INDC(NDS)-0833, 2021).", "At Au the isomer shift comes out as −0.08 mm/s.", "By Löwdin's projections in the DFT code, Au's d orbitals hold 9.73 electrons, and dxy + dx²−y² − (dxz + dyz)/2 − dz² is +0.04, with z along the axis of Vzz. These counts move charge from anions to cations, so they compare only between sites with like neighbours, and to about 0.03 electron. A positive imbalance makes Vzz more positive, but uneven p orbitals, which aren't counted, often outweigh it.", "The isomer shift is against a source in Pt, from the density at the nucleus by a straight line that is fitted to the measured shifts of 12 sites. It misses those by nearly a fifth of their range, so the shift isn't given as a value."]}, "run_times": {"this_property": ["r²SCAN+rVV10 single point with electric field gradients (12 atoms, 120 k-points): 17 s on 4 vCPUs (Intel Xeon).", "r²SCAN+rVV10 single point (12 atoms, 120 k-points): 39 s on 4 vCPUs (Intel Xeon).", "Together these used 3.7 vCPU-minutes."]}}